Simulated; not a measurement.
{"formula": "Sc2Mg2CuAgAu2", "space_group": "P-4m2", "property": "surface energy and work function", "of": {"face": "(1 0 1)", "terminations": ["CuAg, with 2 Sc at 0.95 Å beneath it as cut", "2 Mg, with 2 Au at 0.95 Å beneath it as cut"]}, "method": {"name": "r²SCAN on a slab", "program": "dft", "known_error": "In our r²SCAN tests, work functions were 0.2 eV too low on average and up to 0.7 (37 faces of 16 crystals), and five elements' mean surface energies within 21% of measurement; compounds' are untested."}, "notes": ["The surface stress is rough: in our test on one face of a metal, it went from 0.8 to 1.9 N/m with the mesh and the thickness.", "The slab's two sides differ, so its energy and stress are their means, and any pair of numbers is in the order of the terminations.", "The slab is bare and stoichiometric. A learned potential (PET-OMat) chose its cut and starting positions, from which r²SCAN relaxed it, with its middle held. A reconstruction may have been missed, and no other thickness was tried.", "The values leave out spin–orbit coupling."], "structure": {"cell": {"a": 4.65, "c": 6.613}, "sites": [["Sc", "2g", 0, 0.5, 0.2407], ["Mg", "2g", 0, 0.5, 0.7545], ["Cu", "1a", 0, 0, 0], ["Ag", "1c", 0.5, 0.5, 0.5], ["Au", "1b", 0.5, 0.5, 0], ["Au", "1d", 0, 0, 0.5]], "relaxed_in": "r²SCAN", "starting_structure": "a calculated one from the Open Quantum Materials Database", "slab": {"atoms": 24, "thickness_A": 11.4, "surface_cell": {"a": 4.65, "b": 8.08, "gamma": 90.0}}}, "values": {"mean_surface_energy_J_per_m2": 1.25, "work_function_eV": [3.85, 3.47], "mean_tensile_surface_stress_averaged_over_directions_N_per_m": 0.6, "outer_atoms_move_out_from_slab_middle_A": [{"Ag": -0.2, "Cu": -0.56}, {"Mg": -0.08}]}, "ground_state": {"method": "r²SCAN", "program": "dft", "energy_above_hull_meV_per_atom": 16, "magnetic_order": "none"}, "notes_on_the_results": {"notes": ["The cut breaks 13.3 Sc–Mg (3.21 to 3.29 Å), 8.0 Ag–Au (3.29 to 3.31 Å), 8.0 Cu–Au (3.29 to 3.31 Å), 8.0 Mg–Ag (2.87 Å), 8.0 Mg–Cu (2.84 Å), 5.3 Mg–Au (2.84 to 2.87 Å), 5.3 Sc–Au (2.82 to 2.89 Å), 2.7 Sc–Ag (2.89 Å) and 2.7 Sc–Cu (2.82 Å) bonds per nm², for the two new faces together.", "Another cut of this face gives 1.26 J/m², as the mean of its two sides."]}, "run_times": {"this_property": ["The learned potential PET-OMat, first guess at the structure, which DFT may not use (8 atoms): 8 s on 4 vCPUs (AMD EPYC).", "The learned potential PET-OMat, screening and relaxations of candidate slabs, 4 runs (at most 112 atoms): from 22 s (1 face) to 3.2 min (13 faces) on 16 vCPUs (AMD EPYC), summing to 4.7 min.", "r²SCAN relaxation in a fixed cell, 5 runs (cell with vacuum): from 31 s (16 atoms, 64 k-points, 4 steps) to 2.0 min (32 atoms, 36 k-points, 4 steps) on 16 vCPUs (Intel Xeon), summing to 6.4 min.", "r²SCAN single point, 7 runs: from 24 s (16 atoms, 144 k-points, cell with vacuum) to 3.4 min (48 atoms, 42 k-points, cell with vacuum) on 16 vCPUs (Intel Xeon), summing to 11 min.", "r²SCAN single point, 3 runs (8 atoms): from 77 s to 3.2 min (both of those: 1,512 k-points) on 4 vCPUs (Intel Xeon), summing to 5.9 min.", "Together these used 6.3 vCPU-hours.", "These runs were for 5 cuts of its faces together."]}}